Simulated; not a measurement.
{"material": "amorphous Hf₀.₈Al₀.₂O₁.₆₃N₀.₁₈ on 4H-SiC", "family": "amorphous insulators on GaN and silicon carbide", "design": {"channel": "4H-SiC", "host": "Hf", "guest": "Al", "share": 0.2, "nitrogen": 0.1}, "what": "one cell of amorphous Hf₀.₈Al₀.₂O₁.₆₃N₀.₁₈", "formula": "Al7Hf30N7O60", "method": "Quenched from the melt with the learned potential PET-MAD, which also gave the vibrations, and relaxed with its cell in r²SCAN (our DFT code). The gap with vibrations is from one snapshot, so its difference from the gap at rest is noisy. A gap is at Γ. It passes over one filled level for every 20 anions, and up to as many empty ones that are spread over fewer than ten atoms. The optical permittivity is from r²SCAN in VASP.", "check_against_measurements": {"summary": "Barriers for holes were compared with 18 photoemission values from three groups, mostly of simple oxides on GaN. A change of insulator within one group's values was 0.63 eV off, against 1.03 eV for predicting no change, but among the metal oxides alone it was hardly better than predicting no change. Barriers for electrons failed the same check (1.6 eV off, no better than no change), and oxynitrides, the interface's own dipole and the other properties are unchecked.", "properties": {"barrier for holes": {"bar": "missed, with an error in a change of 0.63 eV, where 0.5 was allowed and predicting no change gives 1.03", "least_change_taken_as_resolved": "0.65 eV"}}, "failed": {"barrier for electrons": "an error in a change of 1.63 eV, against a bar of 0.50 and 1.60 for predicting no change"}}, "known_limit": "Against 12 measured cases on GaN and SiC, ten of this method's conduction edges were within about 0.8 eV, as often high as low. MgO's was about 3 eV too low, and that of an oxide of Al and Ti 1.5 eV too high. So a change in the barrier for electrons between insulators was no better than predicting none.", "caveats": ["By our own rule, a cell is partly crystallised if its cations' strongest Bragg peak is over half a perfect crystal's. Glassy ones have 0.15 to 0.4 of it, and some lie between.", "The hybrid's gaps of these glasses can miss those of real films by about 2 eV either way. Silica's is 9.9 eV against a measured 8.9 (Afanas'ev and Stesmans, 2000), and MgO's barriers on GaN are 2.3 eV for holes and 0.1 for electrons, against a measured 1.2 and 2.8 (Supardan and colleagues, 2019)."], "quench_ps": 13.8, "partly_crystallised": false, "density_g_cm3": 8.103, "optical_permittivity_zz": 4.087, "gap_ev": {"r2scan": 3.84, "hse06": 4.81, "dielectric_dependent_pbe0": 5.52, "dielectric_dependent_pbe0_with_vibrations": 5.079}, "cations": {"Al": {"anions_around": 4.571, "median_bond_angstrom": 1.804}, "Hf": {"anions_around": 6.133, "median_bond_angstrom": 2.105}}, "largest_force_left_ev_angstrom": 0.29, "structure_from_learned_potential": {"lattice_angstrom": [[11.142, 0.0, 0.0], [0.0, 11.142, 0.0], [0.0, 0.0, 11.142]], "sites_fractional": [["Al", 0.8801, 0.8697, 0.1444], ["Hf", 0.1577, 0.4838, 0.2407], ["O", 0.1644, 0.1866, 0.5652], ["O", 0.8036, 0.4992, 0.096], ["O", 0.3192, 0.4092, 0.6093], ["O", 0.9032, 0.6531, 0.8867], ["N", 0.4882, 0.8182, 0.2915], ["Hf", 0.1251, 0.9404, 0.9814], ["O", 0.2471, 0.0287, 0.8744], ["Hf", 0.3671, 0.7349, 0.6979], ["Al", 0.9442, 0.5276, 0.7991], ["O", 0.059, 0.9337, 0.8015], ["Hf", 0.4664, 0.6377, 0.2035], ["Hf", 0.4645, 0.9891, 0.6394], ["Al", 0.0862, 0.7852, 0.5901], ["Hf", 0.2728, 0.1651, 0.9943], ["O", 0.0008, 0.3477, 0.0889], ["O", 0.1077, 0.5217, 0.7944], ["O", 0.4266, 0.6323, 0.4093], ["O", 0.7002, 0.6574, 0.6038], ["O", 0.6736, 0.5211, 0.8716], ["Hf", 0.1864, 0.0424, 0.7013], ["Hf", 0.9856, 0.9639, 0.4102], ["O", 0.2845, 0.9711, 0.2948], ["Hf", 0.8854, 0.5965, 0.5489], ["O", 0.5808, 0.6254, 0.0534], ["O", 0.3676, 0.9998, 0.485], ["Hf", 0.7003, 0.1497, 0.1569], ["O", 0.0897, 0.9434, 0.5613], ["O", 0.3864, 0.1376, 0.132], ["O", 0.743, 0.267, 0.0039], ["O", 0.5547, 0.4773, 0.5249], ["O", 0.9377, 0.3998, 0.8898], ["O", 0.4618, 0.8543, 0.8175], ["Hf", 0.6129, 0.2289, 0.8748], ["O", 0.0028, 0.7558, 0.455], ["Hf", 0.1723, 0.516, 0.6066], ["Hf", 0.6062, 0.9323, 0.9001], ["O", 0.9492, 0.8795, 0.0011], ["O", 0.6187, 0.5797, 0.274], ["N", 0.0115, 0.4571, 0.5511], ["N", 0.1094, 0.0935, 0.0649], ["Hf", 0.0269, 0.2758, 0.4878], ["Hf", 0.8202, 0.5898, 0.2514], ["O", 0.5709, 0.0442, 0.2538], ["O", 0.5856, 0.0553, 0.7659], ["O", 0.9647, 0.7271, 0.6771], ["Hf", 0.4378, 0.3127, 0.1791], ["O", 0.8197, 0.9946, 0.453], ["O", 0.2237, 0.7289, 0.3084], ["O", 0.3739, 0.6503, 0.0211], ["O", 0.2944, 0.9099, 0.6766], ["O", 0.1481, 0.5451, 0.0455], ["Hf", 0.3482, 0.8164, 0.4079], ["O", 0.8282, 0.5021, 0.6934], ["Hf", 0.494, 0.5162, 0.9284], ["Hf", 0.4244, 0.9608, 0.1808], ["O", 0.4733, 0.8043, 0.564], ["N", 0.0764, 0.1122, 0.3588], ["O", 0.7842, 0.535, 0.4202], ["Hf", 0.6394, 0.5071, 0.6885], ["O", 0.7322, 0.7665, 0.3773], ["N", 0.2206, 0.6928, 0.5934], ["Hf", 0.2631, 0.1202, 0.4063], ["O", 0.8632, 0.1907, 0.2119], ["O", 0.3607, 0.2672, 0.3641], ["O", 0.2583, 0.7389, 0.8569], ["O", 0.8149, 0.963, 0.7321], ["O", 0.193, 0.2614, 0.8429], ["Al", 0.3741, 0.8058, 0.9584], ["Hf", 0.1157, 0.3923, 0.9502], ["Hf", 0.7477, 0.6429, 0.9856], ["Hf", 0.3889, 0.4485, 0.4285], ["O", 0.5018, 0.8728, 0.0363], ["O", 0.6008, 0.2768, 0.23], ["O", 0.0004, 0.8651, 0.2508], ["O", 0.6115, 0.0194, 0.5279], ["N", 0.0048, 0.5873, 0.2628], ["O", 0.6324, 0.0791, 0.9974], ["O", 0.717, 0.2345, 0.7302], ["O", 0.3589, 0.1395, 0.6753], ["O", 0.5246, 0.3732, 0.7778], ["Hf", 0.3542, 0.3035, 0.7576], ["Al", 0.0677, 0.7281, 0.3093], ["Al", 0.2432, 0.6014, 0.9339], ["Hf", 0.0357, 0.2002, 0.1953], ["O", 0.7748, 0.9688, 0.2056], ["O", 0.5117, 0.3699, 0.0237], ["O", 0.2302, 0.3189, 0.0891], ["O", 0.7327, 0.8088, 0.9018], ["N", 0.3708, 0.4786, 0.2361], ["O", 0.8945, 0.1894, 0.557], ["Hf", 0.6096, 0.6468, 0.445], ["Al", 0.8573, 0.3701, 0.0235], ["O", 0.3148, 0.4664, 0.8787], ["O", 0.0805, 0.3388, 0.3143], ["Hf", 0.6698, 0.9327, 0.3606], ["O", 0.2781, 0.8821, 0.0613], ["Hf", 0.7566, 0.092, 0.6265], ["Hf", 0.9049, 0.8348, 0.8182], ["O", 0.8061, 0.7312, 0.1387], ["O", 0.4258, 0.2009, 0.8934], ["O", 0.4858, 0.606, 0.7522], ["O", 0.2172, 0.497, 0.4213]]}, "structure_after_r2scan": {"lattice_angstrom": [[11.616, 0.134, 0.206], [0.134, 10.964, -0.39], [0.206, -0.39, 10.641]], "sites_fractional": [["Al", 0.889, 0.8563, 0.1326], ["Hf", 0.196, 0.4766, 0.2428], ["O", 0.1878, 0.2146, 0.5594], ["O", 0.7969, 0.4951, 0.0759], ["O", 0.3224, 0.4214, 0.6292], ["O", 0.8859, 0.6311, 0.8392], ["N", 0.4124, 0.7916, 0.2898], ["Hf", 0.112, 0.9128, 0.9586], ["O", 0.2242, 0.0087, 0.8524], ["Hf", 0.3867, 0.7543, 0.6753], ["Al", 0.9501, 0.4918, 0.7567], ["O", 0.0507, 0.8681, 0.7825], ["Hf", 0.4666, 0.6368, 0.1922], ["Hf", 0.4923, 0.0107, 0.5869], ["Al", 0.0781, 0.819, 0.6194], ["Hf", 0.2632, 0.1238, 0.0169], ["O", 0.9894, 0.3484, 0.0764], ["O", 0.1259, 0.5251, 0.8228], ["O", 0.4138, 0.6536, 0.4917], ["O", 0.7072, 0.6359, 0.6251], ["O", 0.6617, 0.5152, 0.8434], ["Hf", 0.217, 0.067, 0.684], ["Hf", 0.0434, 0.9799, 0.3976], ["O", 0.2335, 0.9511, 0.3618], ["Hf", 0.8767, 0.5877, 0.5284], ["O", 0.5823, 0.6243, 0.0402], ["O", 0.4303, 0.0431, 0.4141], ["Hf", 0.7124, 0.1427, 0.1505], ["O", 0.0899, 0.9867, 0.5865], ["O", 0.3595, 0.132, 0.187], ["O", 0.7491, 0.2477, 0.9874], ["O", 0.5528, 0.4719, 0.5291], ["O", 0.9492, 0.3788, 0.8639], ["O", 0.4257, 0.8556, 0.8376], ["Hf", 0.598, 0.2205, 0.8785], ["O", 0.0863, 0.8012, 0.4459], ["Hf", 0.1844, 0.5419, 0.6316], ["Hf", 0.5791, 0.9231, 0.8963], ["O", 0.9401, 0.8669, 0.9804], ["O", 0.6005, 0.598, 0.2903], ["N", 0.0272, 0.4815, 0.5913], ["N", 0.0916, 0.0855, 0.0551], ["Hf", 0.049, 0.2995, 0.4907], ["Hf", 0.7849, 0.5888, 0.2565], ["O", 0.6025, 0.0046, 0.2501], ["O", 0.5683, 0.0519, 0.7632], ["O", 0.9353, 0.749, 0.6212], ["Hf", 0.4442, 0.3032, 0.173], ["O", 0.8715, 0.9925, 0.4503], ["O", 0.1896, 0.6676, 0.2758], ["O", 0.3702, 0.6486, 0.0224], ["O", 0.3281, 0.9285, 0.6078], ["O", 0.1478, 0.5327, 0.0686], ["Hf", 0.2737, 0.7769, 0.4122], ["O", 0.8312, 0.4507, 0.6578], ["Hf", 0.4894, 0.5184, 0.9119], ["Hf", 0.4385, 0.9574, 0.2233], ["O", 0.5353, 0.8266, 0.5877], ["N", 0.0981, 0.1445, 0.3493], ["O", 0.7513, 0.5148, 0.4217], ["Hf", 0.6653, 0.4402, 0.6678], ["O", 0.7218, 0.7653, 0.3899], ["N", 0.2154, 0.7225, 0.6198], ["Hf", 0.2795, 0.1396, 0.3944], ["O", 0.8581, 0.2103, 0.2142], ["O", 0.3725, 0.2886, 0.3737], ["O", 0.2154, 0.7553, 0.9293], ["O", 0.8244, 0.9854, 0.7384], ["O", 0.1924, 0.2398, 0.8302], ["Al", 0.3578, 0.8122, 0.9839], ["Hf", 0.1149, 0.3787, 0.9486], ["Hf", 0.745, 0.6356, 0.9647], ["Hf", 0.3961, 0.4573, 0.453], ["O", 0.4962, 0.8671, 0.0545], ["O", 0.5937, 0.2571, 0.2297], ["O", 0.0079, 0.8522, 0.2329], ["O", 0.6575, 0.0466, 0.5134], ["N", 0.9359, 0.6121, 0.3406], ["O", 0.6148, 0.0755, 0.9995], ["O", 0.7037, 0.248, 0.7134], ["O", 0.3755, 0.151, 0.6508], ["O", 0.5162, 0.3594, 0.7731], ["Hf", 0.3504, 0.3056, 0.7699], ["Al", 0.0437, 0.7169, 0.3083], ["Al", 0.2318, 0.5972, 0.9479], ["Hf", 0.0274, 0.2136, 0.1888], ["O", 0.8079, 0.9802, 0.197], ["O", 0.5255, 0.3653, 0.0173], ["O", 0.2171, 0.3045, 0.1033], ["O", 0.715, 0.8063, 0.8889], ["N", 0.3814, 0.4788, 0.2423], ["O", 0.9215, 0.2137, 0.5609], ["Hf", 0.6046, 0.6564, 0.4838], ["Al", 0.8571, 0.358, 0.0013], ["O", 0.3143, 0.4505, 0.9026], ["O", 0.072, 0.3716, 0.3165], ["Hf", 0.7256, 0.9391, 0.3622], ["O", 0.2851, 0.9395, 0.0678], ["Hf", 0.7967, 0.106, 0.6168], ["Hf", 0.881, 0.825, 0.7964], ["O", 0.8014, 0.7285, 0.1303], ["O", 0.4078, 0.1929, 0.9164], ["O", 0.4415, 0.6151, 0.7661], ["O", 0.2256, 0.5061, 0.441]]}, "run_times": ["r²SCAN and HSE06 on the channel's crystal in our DFT code (8 atoms): 8 s on 16 vCPUs (Intel Xeon).", "melt, quench and vibrations of the glass with PET-MAD, 6 runs (104 atoms): 1,847 to 2,560 s each on 4 vCPUs (AMD EPYC).", "r²SCAN relaxation of the glass in our DFT code, 6 runs (104 atoms): 311 to 890 s each on 16 vCPUs (Intel Xeon).", "levels of the glass in our DFT code, once with HSE06 and twice with dielectric-dependent PBE0, 6 runs (104 atoms): 558 to 690 s each on 16 vCPUs (Intel Xeon).", "melt and quench of the insulator on the channel with PET-MAD, 10 runs (278 atoms): 797 to 2,827 s each on 16 vCPUs (AMD EPYC, Intel Xeon).", "r²SCAN relaxation of the stack in our DFT code, 10 runs (374 atoms): 244 to 750 s each on 16 vCPUs (Intel Xeon)."]}